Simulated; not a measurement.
{"formula": "RaCeBr4", "space_group": "C2/c", "property": "magnetic ordering temperature, exchange couplings and magnons", "method": {"name": "r²SCAN+U (U = 1 eV on Ce) fit to collinear orders' energies, with a classical Monte Carlo", "program": "The DFT code and UppASD 6.0.2", "known_error": "Our tests had too few crystals with such spins to give its error."}, "notes": ["These values belong to the calculated collinear order, which may well not be the real one, and another order would have others.", "The couplings are from the energies of collinear orders, with the relaxed crystal held. 10 runs were made, in cells of up to 24 atoms. The k-meshes have 45 to 90 points.", "The Curie–Weiss temperature is much rougher than an ordering temperature, and can have the wrong sign where couplings compete.", "With the same couplings, quantum spins S would have mean-field and Curie–Weiss temperatures (S + 1)/S times as large as these classical ones.", "With a U the couplings and magnons may still be too strong. Classical spins order too low, which can hide that in the temperature.", "The remaining notes are on the crystal's structure and ground state.", "Nearly all the compounds of Ra from which the hull is built are copies of like elements' compounds, so a missing competing phase is likelier than usual.", "In our tests on UO₂, CeO₂ and CeF₃, the gap in r²SCAN+U was about 1 to 3 eV too narrow (against the measured gaps in Chen and Kaltsoyannis, J. Phys. Chem. C 126, 11426, 2022; Lukens et al., Chemical Science, 2023; and Itoh et al., Journal of Luminescence, 2009).", "r²SCAN+U can choose the wrong magnetic order, or give one to a crystal that really has none."], "caution": "Some of these results are doubtful; see the notes after them.", "values": {"neel_temperature_K": null}, "structure": {"cell": {"a": 9.896, "b": 14.387, "c": 7.1, "beta": 121.65}, "sites": [["Ra", "4e", 0, 0.1371, 0.25], ["Ce", "4e", 0, 0.5017, 0.25], ["Br", "8f", 0.1117, 0.3295, 0.5777], ["Br", "8f", 0.2077, 0.0615, 0.7826]], "relaxed_in": "r²SCAN+U (U = 1 eV on Ce)", "starting_structure": "a guess, made by putting other elements into another crystal's structure, with its cell estimated from like compounds, by learned potentials and a fit to DFT's volumes"}, "ground_state": {"method": "r²SCAN+U", "program": "dft", "energy_above_hull_meV_per_atom": 0, "magnetic_order": "antiferromagnetic"}, "notes_on_the_results": {"notes": ["The fit is too poor for any of the figures below to be given as a value. Such a misfit comes from couplings of more than two spins, from orbitals that are filled differently in different orders, or from longer couplings than could be fitted.", "They are fitted to E = −Σ J e·e over pairs of unit vectors, so a positive J favours parallel spins. There are 3 couplings, out to 8.3 Å, which take in those of longer bonds. Of the couplings, 1 is too small to tell from none, and taken as none. The fit misses the energies by 1.5 meV per spin, where those energies span 24 meV per spin. The spins are Ce 1.5 μB, by the orders' net moments. In this method it is a metal, whose couplings can reach much further than these cells show, so the fit is rougher than an insulator's. Spin–orbit coupling is left out, and the functional describes the f moments of Ce badly, so what follows may be far from the truth.", "The chief couplings in meV, each with the first atom's number of such neighbours and how their spins lie: Ce–Ce +9.7 (2 at 3.55 Å, half opposed), −5.9 (2 at 7.10 Å, opposed).", "All of one atom's couplings add up to: Ce +11.8 meV. In such a sum each counts as positive where it favours this order. In the model, parallel spins lie 2.1 meV per spin above this order, with the structure held.", "Cooled in UppASD, the model ends in a spiral or canted state, 2.0 meV per spin below this order. That gain is 25.2% of the cooled state's energy. In that state the Ce–Ce pairs at 3.55 Å that are opposed in this order have a mean cosine of +0.41, and the Ce–Ce pairs at 3.55 Å that are parallel in this order have a mean cosine of +0.41. The gain is under twice what the fit misses its own energies by, so it doesn't show which state is really lower.", "In a classical Monte Carlo (UppASD) the cooled state orders at 2.1 K, against 61 K in mean field. That state isn't the collinear order that was calculated. Its couplings of over a twentieth of the strongest join the spins only into chains. The Monte Carlo's figure then rests on what little holds the order together, and on the shape of the sample that was simulated, so it isn't given as a value. Whether and where the real crystal orders would also depend on quantum fluctuations and on the anisotropy, which is left out. The Curie–Weiss temperature is +30 K."]}, "run_times": {"this_property": ["r²SCAN+U single point, 10 runs (spin-polarised): from 1.7 min (12 atoms, 90 k-points) to 7.4 min (24 atoms, 60 k-points) on 16 vCPUs (Intel Xeon), summing to 44 min.", "UppASD, classical Heisenberg Monte Carlo temperature scan with the model's ground state (4 spins and 8 couplings per cell, supercells of some thousands of spins): 46 s on 16 vCPUs (AMD EPYC).", "Together these used 12 vCPU-hours."]}}